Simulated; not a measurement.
{"property": "binding of a point defect to a dislocation", "host": "BN", "host_structure": "zinc-blende", "dislocation": "perfect screw dislocation", "burgers_vector": "1/2⟨110⟩, 2.55 Å long", "line": "⟨110⟩", "form": "another bonding, which relaxed from the start 'shuffle set, in the middle of a six-membered ring' (rings as seen along the line)", "defect": "As in place of N", "series": ["Substitutes for N, and its vacancy, at the perfect screw dislocation (glide set) in c-BN, by defect", "As in place of N at the dislocations of c-BN, by dislocation"], "definition": "The defect's energy in the perfect crystal less that at its best place found at the core, each over the same cell without it, so that a positive value means attraction. The defect is defined by the atoms added and removed, and may take any shape. The main value has the Fermi level at the middle of each method's own gap, and on each side the charge that HSE06 makes stable there, among those found. The cores' own bands keep their filling.", "cell": "A periodic cell of 576 atoms, 10.2 Å long along the line, has two straight dislocations of opposite sign. Each lies 13 Å from the nearest other, and the cell was strained to cancel its mean stress, except along the line. They were begun undissociated, and the cell is too small for widely split partials. One dislocation takes the defect.", "method": "Plane-wave PAW DFT in our DFT code, at 0 K, with no vibrations or spin–orbit coupling. Every run has a cutoff of 330 eV (the middle of its fade, and below the program's default for many elements) and Gaussian smearing of 0.01 eV. r²SCAN relaxed the structures, at its own lattice. The values in HSE06 and a dielectric-dependent r²SCAN hybrid (22.4% exact exchange, which is 1/ε∞ in r²SCAN) are single points on those. Each supercell's energy follows our DFT code's search for lower electronic states, magnetic ones included. The reference is a perfect supercell of 576 atoms with the same length along the line. Forces are under 0.02 eV/Å, at the k-point (¼, ¼, ¼). Charged cells have Kumagai and Oba's correction, with r²SCAN's static permittivity (a mean of 6.9), and the two cells are aligned by the potential at the atoms farthest from the cores. A charge counts only where our own test finds its carriers bound to the defect, and not spread through the cell or along a core. A carrier that only a hybrid's own relaxation would trap is missed.", "search": "At the core the learned potential PET-MAD made 53 relaxations, from unlike sites and from random leaps. At each charge of the main search another learned potential relaxed 28 starts. DFT relaxed 17 structures: the lowest of those and some sites picked for their strain or bonding, and at other charges its own lowest and some with a bond opened. The perfect crystal was searched likewise, with 5 in DFT.", "known_errors": "This kind of calculation missed its small check against measurements. In Si, r²SCAN binds neutral O 44% and neutral B 90% more strongly than measured, and neutral Au 53% more weakly, though measurements average over sites. A weaker check of sites, mostly against images of nitride alloys, passed with 9 of 10: in eight cases in GaN, AlN and diamond (four from one experiment) r²SCAN puts the solute on the observed side of the core, as its size alone would, and in GaN it picks the dislocation that gathers more Al, but not the one that gathers more Mg. Binding energies in other hosts, and the charge levels, are unchecked. In 15 repeats, a cell with 1.8 times the atoms changed r²SCAN's binding by 0.025 eV (3%) on average, and by up to 0.08 eV (20%) for a charged dopant in GaAs. In 5, a longer line changed it by 0.016 eV (1%) on average. In 29 random cases, two searches from different seeds, one twice as wide and neither with exchanges of atoms, gave main values within 0.05 eV in 25. For a vacancy and an interstitial in SiC they differed by 0.6 and 0.7 eV (19 and 66%). In 6 cases the energy at some charge differed by over 0.1 eV, so the other charges and the levels are less sure. On 67 bindings in 14 semiconductors, r²SCAN in VASP differed by 0.024 eV (2%) on average, and at most by 0.18 eV (43%), for Cu in InP. That leaves out five in which VASP ended in another spin state, and those in which it gave no value. In 58 tests of r²SCAN, PBEsol and RPBE on small cells, these settings gave forces within 0.5% of those at 600 eV with the default cores.", "charge": {"at_the_core": 0, "in_the_perfect_crystal": 0}, "binding_energy_eV": {"r²SCAN": 1.16, "HSE06": 1.18, "dielectric-dependent r²SCAN hybrid": 1.16}, "agreement": "All find attraction. They span 0.02 eV, or 2% of their mean size.", "by_charge": {"+2": {"r²SCAN at the core": "3 B + 1 N at 1.79–1.95 Å, 0.0 μB", "r²SCAN in the perfect crystal": "4 B at 1.83–2.01 Å, 0.0 μB, and metastable, as freeing carriers to a band gains 0.25 eV"}, "+1": {"r²SCAN at the core": "3 B + 1 N at 1.78–1.98 Å, 1.0 μB", "r²SCAN in the perfect crystal": "4 B at 1.83–1.91 Å, 1.0 μB", "binding_eV": {"r²SCAN": 2.27, "HSE06": 2.46}}, "0": {"r²SCAN at the core": "4 B at 1.78–1.91 Å, 0.0 μB", "r²SCAN in the perfect crystal": "4 B at 1.82 Å, 0.0 μB", "binding_eV": {"r²SCAN": 1.16, "HSE06": 1.18}}, "−1": {"r²SCAN at the core": "4 B at 1.78–1.91 Å, 1.0 μB", "r²SCAN in the perfect crystal": "not calculated"}, "−2": {"r²SCAN at the core": "3 B + 1 N at 1.79–1.92 Å, 0.0 μB", "r²SCAN in the perfect crystal": "leaves electrons in a band"}}, "charge_levels": {"about": "Transitions between the charges that count, in eV above the perfect crystal's valence edge, so with no shallow, hydrogen-like ones. HSE06 has only the charges that r²SCAN makes stable, or nearly so, in or near its gap, at the core or in the crystal. The core's are given only within the window in which the clean core stays neutral, as judged by the clean array's bands and by opening or forming a bond to trap two carriers, with like trials of one.", "r²SCAN": {"crystal's_gap": 5.0, "in_the_perfect_crystal": {"+1/0": 0.36}, "window": [1.66, 3.68], "at_the_core": {"0/−2": 3.63}, "binding_eV_with_the_Fermi_level_at_the_window's_ends": [1.16, 1.25]}, "HSE06": {"crystal's_gap": 5.79, "in_the_perfect_crystal": {"+2/+1": 0.07, "+1/0": 0.77}, "window": [1.71, 4.51], "at_the_core": {"+2/+1": 1.98, "+1/0": 2.05, "0/−2": 4.18}, "binding_eV_with_the_Fermi_level_at_the_window's_ends": [1.8, 1.84]}}, "by_place": {"about": "r²SCAN's binding at each unlike place that it relaxed, with the charge 0 there and in the perfect crystal.", "columns": ["x from the core's middle (Å)", "y", "the clean site's volume (% over the crystal's)", "nearest atoms", "binding (eV)"], "rows": [[1.8, 1.8, 4.9, "4 B at 1.78–1.91 Å", 1.16], [0.5, -0.4, 11.2, "3 B + 1 N at 1.78–2.00 Å", 0.84], [2.6, -0.3, -1.1, "4 B at 1.82–1.86 Å", 0.33], [-6.2, -6.5, 0.4, "4 B at 1.82–1.83 Å", 0.14, "between the dislocations"], [0.5, -0.4, 11.2, "3 B + 1 N at 1.78–1.88 Å", -0.07]]}, "structures_in_r²SCAN": {"about": "Of the main states. Atoms are given in Å from the guest, with z along the line, and at the core y normal to {111}. The crystal's nearest neighbours are 1.56 Å apart. A Löwdin charge depends on its basis, and suits only a comparison of the two places.", "clean_core": {"period_ang": 2.55, "in_5.11_ang_of_line": {"rings_of_3_4_5_or_7_atoms": {}, "atoms_without_their_four_usual_neighbours": {"B bonded to 3 N": 2, "N bonded to 3 B": 2}}, "shortest_and_longest_bonds_ang": {"B–N": [1.35, 1.72]}, "least_and_greatest_bond_angle_deg": [99, 122]}, "at_the_core": {"ang_from_the_core's_middle": 2.5, "clean_site's_Voronoi_volume_percent_over_the_crystal's": 4.9, "clean_site's_neighbours": {"B": 4}, "electron's_potential_energy_at_the_clean_site_over_the_far_atoms'_eV": 0.21, "nearest_atoms": "4 B at 1.78–1.91 Å", "ang_off_its_site": 0.09, "host_atoms_that_moved_over_0.3_bonds": 0, "Lowdin_charge_e": 0.68, "moment_added_to_the_cell_muB": 0.0, "atoms": ["As 0.00 0.00 0.00", "B -0.86 0.68 -1.41", "B 1.72 0.65 -0.13", "B 0.12 -1.79 -0.49", "B -0.87 0.67 1.56", "N 0.93 -2.15 0.83", "N -2.32 0.10 -0.93", "N 0.01 0.06 2.59", "N 2.35 0.06 1.11", "N -0.78 2.21 -1.19", "N -1.28 -2.24 -0.68", "N 0.04 0.04 -2.67", "B 0.11 -1.56 2.17", "N 1.54 2.20 -0.04", "N -0.78 2.21 1.45", "N 2.33 0.06 -1.50", "B -2.35 -1.40 -0.66"]}, "in_the_perfect_crystal": {"nearest_atoms": "4 B at 1.82 Å", "ang_off_its_site": 0.0, "host_atoms_that_moved_over_0.3_bonds": 0, "Lowdin_charge_e": 0.71, "moment_added_to_the_cell_muB": 0.0, "relaxation_volume_from_the_cell's_pressure_ang3": 13.5, "atoms": ["As 0.00 0.00 0.00", "B -0.86 0.61 -1.48", "B -0.86 0.61 1.48", "B 1.72 0.61 0.00", "B 0.00 -1.82 0.00", "N -0.01 0.01 -2.62", "N -0.01 0.01 2.62", "N 2.29 0.01 -1.31", "N 2.29 0.01 1.31", "N 0.76 -2.16 1.31", "N 0.76 -2.16 -1.31", "N -1.51 -2.16 0.00", "N -0.77 2.15 1.32", "N 1.53 2.15 0.00", "N -2.28 0.01 -1.32", "N -2.28 0.01 1.32", "N -0.77 2.15 -1.32"]}}, "run_times": ["r²SCAN relaxation of the host alone in the dipole's cell, with a search for lower electronic states, in our DFT code (576 atoms): 15 s on one H100.", "a search of a defect's sites and shapes, with the learned potential PET-MAD, 2 runs (576 atoms): 404 to 493 s each on 16 vCPUs (AMD EPYC).", "r²SCAN relaxation of the defect in the dipole's cell, with a search for lower electronic states, in our DFT code, 17 runs (576 atoms): 15 to 49 s each on one H100.", "relaxations with a learned potential, and not DFT, 9 runs (576 atoms): 4 to 10 s each on one shared H100.", "r²SCAN relaxation of the host after the guest has left, in the dipole's cell, with a search for lower electronic states, in our DFT code, 3 runs (576 atoms): 18 to 23 s each on one H100.", "HSE06 single point of the defect in the dipole's cell, with a search for lower electronic states, in our DFT code, 5 runs (576 atoms): 26 to 32 s each on one H100.", "HSE06 single point of the host alone in the dipole's cell, with a search for lower electronic states, in our DFT code (576 atoms): 22 s on one H100.", "r²SCAN relaxation of carriers that the clean core traps, in the dipole's cell, with a search for lower electronic states, in our DFT code, 8 runs (576 atoms): 23 to 86 s each on one H100.", "HSE06 single point of carriers that the clean core traps, in the dipole's cell, with a search for lower electronic states, in our DFT code (576 atoms): 24 s on one H100.", "dielectric-dependent r²SCAN hybrid single point of the defect in the dipole's cell, with a search for lower electronic states, in our DFT code (576 atoms): 32 s on one H100.", "dielectric-dependent r²SCAN hybrid single point of the host alone in the dipole's cell, with a search for lower electronic states, in our DFT code (576 atoms): 36 s on one H100.", "r²SCAN relaxation of the host alone in the perfect supercell, with a search for lower electronic states, in our DFT code (576 atoms): 13 s on one H100.", "r²SCAN relaxation of the defect in the perfect supercell, with a search for lower electronic states, in our DFT code, 5 runs (576 atoms): 15 to 33 s each on one H100.", "HSE06 single point of the defect in the perfect supercell, with a search for lower electronic states, in our DFT code, 3 runs (576 atoms): 26 to 28 s each on one H100.", "HSE06 single point of the host alone in the perfect supercell, with a search for lower electronic states, in our DFT code (576 atoms): 31 s on one H100.", "dielectric-dependent r²SCAN hybrid single point of the defect in the perfect supercell, with a search for lower electronic states, in our DFT code (576 atoms): 34 s on one H100.", "dielectric-dependent r²SCAN hybrid single point of the host alone in the perfect supercell, with a search for lower electronic states, in our DFT code (576 atoms): 41 s on one H100."]}